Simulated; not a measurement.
{"material": "amorphous SiO₂/largely crystalline HfO₂ with an oxide layer of 75% Pr and 25% P", "family": "dipole layers between amorphous silica and largely crystalline hafnia", "design": {"dopant": "Pr", "codopant": "P", "share": 25}, "added_cations_1e14_per_cm2": {"P": 1.81, "Pr": 5.44}, "method": "Learned potentials made this structure. NEP89 quenched the two films, and PET-MAD relaxed them, and then, with every mass set to 25 u, melted the middle of the stack at 5000 K, held it at 3200 K for 4.5 ps, cooled it to 1400 K in 9 ps and then to 100 K, and relaxed it. r²SCAN in our DFT code at 500 eV (PAW, Γ point, dipole correction) then relaxed it for up to 12 steps, towards 0.12 eV/Å. Atoms tagged 0 stayed where the potentials put them, and those tagged 2 moved as one body. The undoped stacks' and crystalline oxides' values were calculated beforehand in our DFT code, with the same PAW files. A threshold shift is the vacuum step of a blank, which is the same stack with a layer of HfO₂, less this stack's. The learned potential is poor for open 4f shells, so it melted La in place of Pr, and only the DFT relaxation tells the two apart. There Pr is trivalent, with its 4f electrons held in the core, so their levels are left out of the gap. In trials with P alone, no chain of bonds joined the silica to the hafnia in 3 of 16 cells. The shift of such a cell is that of two separate faces with the oxide between them, and not of a bonded gate stack.", "check_against_measurements": "This method missed its check: for six elements, differences between mean shifts were 0.32 V off, where 0.25 was allowed and predicting no change gives 0.44. That supports a large change's direction, and not its size. The other quantities are unchecked. No measured shift was compared for P. No measured shift was compared for Pr.", "limits": "There is no silicon channel, gate metal or fixed charge, and the layer was put at the interface by hand. The potentials have no explicit long-range electrostatics. PET-MAD's energies favour large dipoles more than r²SCAN's do, so it probably exaggerates differences between layers. The slab's free faces can set its gap. The melt's height is fixed by an assumed volume for each oxide, which the added thickness mostly repeats.", "note": "This is one small glass. Its step scatters from glass to glass by 0.6 to 1.2 V, depending on the layer, so only the mean of many is a prediction. A state's shares are as our DFT code divides it among the atoms, and another division would give other shares.", "caution": "Some of these results are doubtful; see the notes after them.", "zero_of_the_shifts": "The blank only adds HfO₂ to HfO₂, which should shift nothing, yet its vacuum step lies 0.26 ± 0.05 V from that of the stack with no layer, for an unknown cause. So the zero of these shifts is unsure by about that much, and those from the blank were mostly more negative than the measured ones.", "threshold_shift_of_all_cells_V": {"mean": -0.484, "standard_error": 0.085, "cells": 127, "mean_from_the_stack_with_no_layer": -0.223}, "r2SCAN": {"vacuum_step_hafnia_less_silica_eV": -1.11, "slab_gap_eV": 4.071, "highest_filled_state_shares": {"O": 0.95, "Si": 0.0, "Hf": 0.05, "Pr": 0.0, "P": 0.0}, "lowest_empty_state_shares": {"O": 0.49, "Si": 0.01, "Hf": 0.17, "Pr": 0.32, "P": 0.0}, "threshold_shift_V": 0.376, "largest_force_left_eV_per_angstrom": 0.086, "dopants": {"P": {"effective_coordination_number": 3.98, "oxygen_bond_angstrom": 1.538, "share_of_its_oxygens_on_Si": 0.12, "share_of_its_oxygens_on_Hf": 0.62}, "Pr": {"effective_coordination_number": 5.06, "oxygen_bond_angstrom": 2.391, "share_of_its_oxygens_on_Si": 0.2, "share_of_its_oxygens_on_Hf": 0.83}}, "Si_O_Si_bridges": 43, "oxygens_on_one_Si": 10, "O_O_bonds": 0}, "structure_from_the_learned_potentials": {"cell_angstrom": [10.5, 10.5, 30.0], "elements": "O O Si O O O O O O O Si O O O Si Si O O Si Si O O Si Si O O Si O Si Si O Si Si Si Si Si O Si Si O Si O Si O O O O O Si O O O O O O Si O O O O O O O Si O O Si O O O O O O Hf Hf Hf O O O Hf O O O O O Hf O O O Hf Hf Hf O O O Hf O O O O O Hf O O O O O O O Hf O O O O Hf O Hf O O Hf Hf O O O Hf O O O O O Hf O Hf Hf Hf Hf O Hf O O O Hf O Hf Pr O O O O Pr O O Pr P O O Pr P O Pr O O Pr O O O", "tags": "1010001011010010111101101000001110001111111110101111000010000010000101112211222121112211111212222121121221212212111112122111222222211112111222211111111111111111111111", "positions_angstrom": [[8.399, 8.825, 10.173], [10.096, 2.97, 6.224], [0.185, 0.442, 11.096], [10.276, 7.886, 8.347], [8.275, 9.634, 7.704], [0.673, 5.413, 7.466], [7.791, 3.17, 10.309], [6.567, 9.819, 5.559], [1.138, 6.275, 9.883], [1.165, 1.191, 12.071], [7.968, 6.648, 6.573], [9.149, 4.968, 13.094], [10.433, 0.871, 7.769], [6.603, 4.826, 8.565], [8.234, 6.069, 12.364], [10.237, 1.318, 6.214], [3.868, 1.956, 11.168], [0.574, 6.061, 15.189], [8.67, 7.261, 19.748], [2.144, 5.486, 10.86], [8.426, 7.992, 5.717], [5.346, 8.022, 11.757], [4.977, 2.892, 11.913], [3.906, 7.888, 8.123], [3.457, 6.352, 11.185], [9.047, 0.356, 5.59], [1.273, 0.52, 8.6], [5.052, 3.951, 6.743], [8.095, 9.594, 6.091], [8.754, 8.41, 8.656], [5.477, 4.069, 10.897], [3.812, 7.957, 11.201], [3.15, 2.602, 9.872], [2.573, 0.771, 6.06], [4.541, 2.48, 7.194], [5.128, 10.182, 6.224], [2.807, 8.608, 12.267], [0.105, 4.356, 12.657], [8.69, 8.827, 11.756], [9.222, 7.357, 12.167], [6.837, 4.458, 10.126], [7.008, 6.585, 13.305], [6.21, 8.004, 13.096], [2.615, 4.094, 10.214], [1.295, 5.443, 12.282], [2.347, 10.496, 7.495], [3.922, 3.711, 12.902], [4.578, 6.407, 7.974], [9.373, 2.975, 10.086], [10.294, 3.697, 11.211], [7.614, 5.658, 10.929], [9.619, 1.401, 10.32], [7.896, 7.128, 8.142], [5.435, 1.147, 6.906], [3.135, 2.264, 6.398], [9.962, 4.317, 7.186], [1.077, 2.283, 16.36], [4.354, 2.448, 8.801], [2.32, 7.533, 7.884], [6.473, 6.124, 6.216], [8.878, 5.3, 6.463], [1.109, 0.936, 5.379], [3.954, 8.461, 9.651], [0.96, 6.769, 8.36], [9.624, 3.639, 8.633], [4.681, 8.892, 7.109], [5.628, 5.337, 7.367], [1.849, 1.869, 9.281], [3.78, 10.468, 5.3], [9.793, 9.95, 12.085], [0.694, 3.506, 13.883], [0.885, 10.084, 9.872], [5.772, 5.628, 22.689], [7.026, 2.126, 24.271], [0.454, 1.992, 20.549], [2.621, 9.11, 20.747], [8.495, 5.631, 22.876], [5.772, 2.127, 22.689], [5.734, 0.378, 24.645], [9.834, 6.316, 16.828], [5.733, 7.383, 24.645], [3.48, 2.17, 18.776], [0.134, 2.12, 18.661], [10.041, 4.304, 16.716], [0.48, 3.879, 24.637], [9.611, 7.379, 23.164], [8.024, 6.684, 16.356], [1.922, 4.188, 20.185], [8.617, 0.734, 17.8], [9.469, 2.298, 16.896], [2.523, 7.196, 17.943], [7.029, 9.125, 24.271], [1.699, 7.223, 20.05], [3.247, 2.13, 22.885], [5.775, 9.124, 22.687], [9.609, 3.879, 23.163], [0.48, 0.378, 24.638], [6.126, 9.941, 19.644], [8.496, 9.128, 22.877], [4.914, 3.573, 20.466], [2.275, 5.08, 17.504], [4.359, 7.382, 23.175], [5.922, 1.631, 17.964], [8.176, 7.377, 24.694], [2.921, 3.879, 24.697], [4.236, 7.803, 21.013], [5.733, 3.881, 24.646], [7.065, 1.807, 20.355], [8.174, 3.879, 24.689], [1.771, 9.128, 24.27], [9.776, 3.887, 21.005], [0.479, 7.379, 24.638], [9.514, 0.673, 20.953], [9.545, 7.105, 21.108], [3.591, 4.194, 18.999], [3.402, 7.523, 16.159], [4.643, 9.34, 15.969], [0.522, 5.623, 22.681], [9.568, 1.294, 15.125], [1.773, 5.627, 24.269], [7.028, 5.629, 24.27], [0.733, 7.729, 17.302], [9.586, 6.094, 18.949], [4.016, 0.219, 21.069], [9.61, 0.38, 23.165], [3.244, 9.131, 22.885], [2.92, 0.38, 24.7], [3.245, 5.63, 22.883], [0.519, 2.127, 22.683], [8.176, 0.378, 24.692], [4.36, 0.38, 23.176], [8.684, 8.747, 19.213], [1.427, 4.24, 15.795], [8.08, 0.155, 19.539], [5.462, 8.008, 19.434], [4.361, 3.881, 23.174], [7.708, 3.492, 18.37], [5.148, 1.415, 19.935], [7.319, 2.729, 16.145], [0.521, 9.124, 22.683], [8.492, 2.128, 22.876], [1.773, 2.128, 24.269], [2.919, 7.379, 24.698], [0.541, 5.622, 20.55], [5.868, 6.178, 16.322], [3.052, 5.272, 14.618], [5.427, 4.014, 17.521], [4.33, 6.223, 18.718], [7.408, 9.139, 12.773], [1.39, 1.193, 14.271], [5.636, 8.341, 17.418], [5.837, 0.173, 15.31], [7.409, 1.128, 14.207], [3.992, 4.049, 14.404], [7.1, 6.753, 19.831], [6.117, 2.123, 12.666], [7.242, 4.108, 20.643], [6.555, 2.936, 17.481], [5.295, 8.12, 14.419], [2.156, 7.379, 14.16], [3.221, 2.967, 15.186], [3.294, 8.998, 18.784], [2.006, 0.66, 17.858], [5.396, 4.372, 14.797], [1.565, 0.292, 20.19], [2.829, 10.233, 15.772]]}, "structure_after_r2SCAN": {"cell_angstrom": [10.5, 10.5, 30.0], "elements": "O O Si O O O O O O O Si O O O Si Si O O Si Si O O Si Si O O Si O Si Si O Si Si Si Si Si O Si Si O Si O Si O O O O O Si O O O O O O Si O O O O O O O Si O O Si O O O O O O Hf Hf Hf O O O Hf O O O O O Hf O O O Hf Hf Hf O O O Hf O O O O O Hf O O O O O O O Hf O O O O Hf O Hf O O Hf Hf O O O Hf O O O O O Hf O Hf Hf Hf Hf O Hf O O O Hf O Hf Pr O O O O Pr O O Pr P O O Pr P O Pr O O Pr O O O", "tags": "1010001011010010111101101000001110001111111110101111000010000010000101112211222121112211111212222121121221212212111112122111222222211112111222211111111111111111111111", "positions_angstrom": [[8.401, 8.845, 10.168], [10.096, 2.97, 6.224], [0.235, 0.438, 11.096], [10.276, 7.886, 8.347], [8.275, 9.634, 7.704], [0.673, 5.413, 7.466], [7.82, 3.162, 10.308], [6.567, 9.819, 5.559], [1.146, 6.265, 9.875], [1.262, 1.155, 12.038], [7.968, 6.648, 6.573], [9.206, 4.98, 13.068], [10.433, 0.871, 7.769], [6.603, 4.826, 8.565], [8.298, 6.078, 12.322], [10.237, 1.318, 6.214], [3.933, 1.969, 11.176], [0.571, 6.037, 15.078], [8.779, 7.3, 19.659], [2.18, 5.494, 10.84], [8.426, 7.992, 5.717], [5.385, 8.025, 11.739], [5.031, 2.932, 11.902], [3.906, 7.888, 8.123], [3.522, 6.338, 11.078], [9.047, 0.356, 5.59], [1.273, 0.52, 8.6], [5.052, 3.951, 6.743], [8.095, 9.594, 6.091], [8.754, 8.41, 8.656], [5.521, 4.102, 10.882], [3.85, 7.937, 11.186], [3.166, 2.591, 9.891], [2.573, 0.771, 6.06], [4.541, 2.48, 7.194], [5.128, 10.182, 6.224], [2.845, 8.535, 12.282], [0.17, 4.378, 12.637], [8.73, 8.845, 11.743], [9.273, 7.376, 12.133], [6.885, 4.465, 10.115], [7.062, 6.586, 13.248], [6.268, 8.002, 13.064], [2.62, 4.077, 10.225], [1.353, 5.467, 12.269], [2.347, 10.496, 7.495], [3.978, 3.786, 12.862], [4.578, 6.407, 7.974], [9.404, 2.974, 10.091], [10.339, 3.695, 11.204], [7.696, 5.664, 10.88], [9.659, 1.403, 10.337], [7.896, 7.128, 8.142], [5.435, 1.147, 6.906], [3.135, 2.264, 6.398], [9.962, 4.317, 7.186], [1.184, 2.318, 16.333], [4.354, 2.448, 8.801], [2.32, 7.533, 7.884], [6.473, 6.124, 6.216], [8.878, 5.3, 6.463], [1.109, 0.936, 5.379], [3.969, 8.482, 9.643], [0.96, 6.769, 8.36], [9.624, 3.639, 8.633], [4.681, 8.892, 7.109], [5.628, 5.337, 7.367], [1.868, 1.855, 9.29], [3.78, 10.468, 5.3], [9.833, 9.959, 12.084], [0.762, 3.506, 13.848], [0.89, 10.067, 9.856], [5.86, 5.618, 22.603], [7.115, 2.116, 24.184], [0.532, 1.982, 20.482], [2.702, 9.133, 20.673], [8.583, 5.62, 22.79], [5.861, 2.116, 22.602], [5.823, 0.367, 24.559], [9.869, 6.331, 16.725], [5.821, 7.372, 24.559], [3.618, 2.22, 18.737], [0.239, 2.109, 18.592], [10.12, 4.326, 16.678], [0.568, 3.868, 24.551], [9.699, 7.368, 23.078], [8.062, 6.715, 16.299], [2.025, 4.228, 20.117], [8.697, 0.762, 17.705], [9.59, 2.313, 16.83], [2.596, 7.21, 17.901], [7.117, 9.114, 24.184], [1.776, 7.237, 19.965], [3.335, 2.119, 22.799], [5.863, 9.113, 22.601], [9.697, 3.868, 23.076], [0.569, 0.367, 24.552], [6.224, 10.004, 19.608], [8.585, 9.117, 22.791], [5.009, 3.647, 20.452], [2.378, 5.101, 17.456], [4.447, 7.371, 23.089], [6.056, 1.7, 17.958], [8.264, 7.366, 24.608], [3.009, 3.868, 24.611], [4.316, 7.813, 20.92], [5.821, 3.87, 24.56], [7.201, 1.879, 20.294], [8.262, 3.868, 24.603], [1.86, 9.117, 24.184], [9.849, 3.897, 20.916], [0.567, 7.368, 24.552], [9.603, 0.667, 20.869], [9.626, 7.11, 21.028], [3.709, 4.24, 18.955], [3.548, 7.513, 16.141], [4.71, 9.372, 15.925], [0.611, 5.612, 22.595], [9.682, 1.307, 15.053], [1.861, 5.616, 24.183], [7.116, 5.618, 24.184], [0.853, 7.709, 17.13], [9.684, 6.139, 18.854], [4.114, 0.237, 20.995], [9.698, 0.369, 23.078], [3.333, 9.12, 22.799], [3.008, 0.369, 24.614], [3.333, 5.62, 22.797], [0.608, 2.116, 22.597], [8.264, 0.367, 24.606], [4.449, 0.369, 23.09], [8.789, 8.793, 19.15], [1.497, 4.271, 15.742], [8.162, 0.212, 19.45], [5.581, 8.068, 19.382], [4.449, 3.87, 23.087], [7.826, 3.569, 18.303], [5.274, 1.487, 19.936], [7.412, 2.76, 16.086], [0.61, 9.113, 22.597], [8.581, 2.117, 22.79], [1.862, 2.118, 24.183], [3.007, 7.368, 24.612], [0.621, 5.625, 20.467], [5.863, 6.231, 16.328], [3.084, 5.334, 14.575], [5.546, 4.066, 17.468], [4.462, 6.267, 18.629], [7.45, 9.161, 12.764], [1.472, 1.225, 14.261], [5.722, 8.424, 17.388], [5.857, 0.246, 15.327], [7.464, 1.162, 14.207], [4.044, 4.133, 14.357], [7.209, 6.783, 19.753], [6.171, 2.195, 12.687], [7.356, 4.207, 20.552], [6.675, 2.989, 17.433], [5.409, 8.15, 14.416], [2.169, 7.468, 14.251], [3.297, 3.023, 15.128], [3.338, 9.049, 18.703], [2.144, 0.728, 17.827], [5.436, 4.482, 14.762], [1.664, 0.321, 20.136], [2.831, 10.198, 15.691]]}, "notes_on_the_results": {"known_limit": "Where our DFT code holds a lanthanide's 4f shell in the core, it uses pslibrary's PAW files with an added f projector. That projector was set by agreement with VASP, so a repeat in VASP isn't wholly independent. "}, "run_times": ["melt and quench of 2 cells with the learned potential PET-MAD, 64 runs (166 atoms): 2,110 to 5,185 s each on 4 vCPUs (AMD EPYC, Intel Xeon).", "r²SCAN relaxation in our DFT code, 127 runs (166 atoms): 153 to 1,042 s each on 16 vCPUs (AMD EPYC, Intel Xeon).", "HSE06 single point in our DFT code, 4 runs (166 atoms): 473 to 722 s each on 16 vCPUs (AMD EPYC)."]}